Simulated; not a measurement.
{"formula": "Ba2AgZn4Ga3", "space_group": "P-4m2", "property": "vacancy", "of": {"defect": "Ba vacancy", "charge": 0}, "method": {"name": "r²SCAN supercell, relaxed in a fixed cell", "program": "dft", "known_error": "In 25 pure metals the vacancy's energy was 0.3 eV from the measured one on average and up to 1.1 eV off; no alloy or metallic compound was checked, and of magnetic compounds only two oxides, whose O vacancies were 0.3 and 0.9 eV too high."}, "notes": ["It is in a supercell of 50 atoms that repeats every 10.2 Å.", "In the compound the chemical potential of Ba is at most its element's, and wherever it is lower, the vacancy costs less by as much."], "structure": {"cell": {"a": 4.582, "c": 10.577}, "sites": [["Ba", "2g", 0, 0.5, 0.2527], ["Ag", "1a", 0, 0, 0], ["Zn", "1c", 0.5, 0.5, 0.5], ["Zn", "1d", 0, 0, 0.5], ["Zn", "2g", 0, 0.5, 0.8751], ["Ga", "1b", 0.5, 0.5, 0], ["Ga", "2g", 0, 0.5, 0.6257]], "relaxed_in": "r²SCAN", "starting_structure": "a calculated one from the Alexandria database"}, "values": {"formation_energy_with_its_atom_put_in_its_element_eV": 3.27, "the_same_with_no_atom_moved_eV": 3.48, "element_as": "bcc Ba (space group Im-3m)", "change_of_net_moment_muB": 0.0}, "ground_state": {"method": "r²SCAN", "program": "dft", "energy_above_hull_meV_per_atom": 41, "magnetic_order": "none"}, "notes_on_the_results": {"notes": ["Relaxing moves the nearest atoms: 9 Zn by between 0.24 Å inwards and 0.19 Å outwards; 7 Ga by between 0.15 Å inwards and 0.17 Å outwards; 2 Ag by 0.16 Å inwards.", "A learned potential (PET-OMat) gave DFT its first guess, and found no other low minimum by pushing the atoms around this vacancy."]}, "run_times": {"this_property": ["The learned potential PET-OMat, relaxations of a supercell with a vacancy (49 atoms, 1 defect position): 28 s on 16 vCPUs (AMD EPYC).", "r²SCAN relaxation in a fixed cell, 2 runs (18 k-points, 4 steps): 48 s (50 atoms) and 56 s (49 atoms) on 16 vCPUs.", "r²SCAN single point, 4 runs (49 atoms): from 43 s (18 k-points) to 4.5 min (144 k-points) on 16 vCPUs, summing to 8.2 min.", "r²SCAN single point, 2 runs (10 atoms): 22 s (90 k-points) and 2.3 min (720 k-points) on 4 vCPUs (AMD EPYC).", "Together these used 3.0 vCPU-hours.", "Its runs, timed or not, include those on the perfect crystal, but not any shared ones behind its element's energy."]}}